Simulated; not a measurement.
{"fragment": "BF3", "formula": "BF3", "face": "Mo(321)", "about": "Part of a network of reactions for the thermal atomic layer deposition of Mo on itself. The slab was cut from the crystal at rev-vdW-DF2's lattice (a = 3.149 Å), and is 8.2 Å thick, with its lowest 45% of atoms held. It has narrow (110) terraces, between close-packed steps. In rev-vdW-DF2's tests of this slab with Cl, CO and an adatom, a finer k-mesh than the energies' moved an energy of adsorption by up to 0.02 eV (0.9%), a wider cell (where the site was the same) by 0.010 eV (0.5%), and more held layers by 0.007 eV (0.4%), where the percentages are of those energies' mean size.", "method": "Plane-wave PAW DFT. rev-vdW-DF2 made the structures and vibrations, from starts that learned potentials proposed, and r²SCAN+rVV10, optB88-vdW and RPBE are single points on those structures. optB88-vdW is close kin to rev-vdW-DF2, so their agreement shows little, and RPBE has no dispersion, so it binds large fragments too weakly. A star marks what is adsorbed. Each fragment is alone in its cell on a clean face, where a film that grows is crowded and rough. Energies are electronic, with no zero-point energy unless they say so. The slab is Mo66, with its lowest 30 atoms held, in a cell of 1.11 nm² by 25 Å, with a dipole correction. Its k-mesh is 2×2 shifted for structures and 3×3 for energies, which are extrapolated from a Gaussian smearing of 0.2 eV. Each energy had a search for lower electronic states. rev-vdW-DF2's also tested for a magnet, and the other methods have spin only where it found one. Free molecules and solids were relaxed in rev-vdW-DF2 too, in cells and meshes of their own, and each method has one cutoff for them and the slab. Atoms count as bonded within 1.22 times the sum of their covalent radii plus 0.1 Å, and hollows of different stacking aren't told apart. Wavenumbers are with the slab held still, so by the reduced mass the stretch of a bond to one of its atoms is too low, by up to about half where that atom is much the lighter.", "search": "The learned potential PET-MAD relaxed 112 starts, which were made by docking it at random sites. It then tried 64 changes to the lowest. Another learned potential relaxed 144 more starts. DFT relaxed 5 of the proposed structures.", "known_errors": ["Against 9 binding energies of H, O and small molecules on Ru, Rh and Ir, derived from measurements, the mean absolute error was 0.33 eV (29% of the mean size) in rev-vdW-DF2, 0.49 (43%) in r²SCAN+rVV10, 0.33 (29%) in optB88-vdW and 0.29 (25%) in RPBE. In rev-vdW-DF2, all of them were too strong. RPBE's error is mostly that of NH₃ and two alkanes, which it binds too weakly or not at all. In rev-vdW-DF2, 7 differences between them of over 0.2 eV (0.61 on average) were 25% off, and 100% had the right sign. So rev-vdW-DF2 missed our pass mark (0.2 eV and 25%, with differences under 50% off and 85% right in sign). Trends between faces are barely tested. No measured case had a halogen, a precursor or a large ligand, or was on Mo or a compound.", "A random 75 early fragments were searched again, about three times as hard and from another seed. In rev-vdW-DF2 that found a state over 0.1 eV lower (3% of a mean formation energy) in 6 of them, by at most 0.8 eV. The larger ones among them had had about 50 to 65 starts on PET-MAD, where later ones have 112."], "adsorption_energy_eV": {"reaction": "BF3(g) → BF3*", "rev-vdW-DF2": -0.76, "r²SCAN+rVV10": -1.04, "optB88-vdW": -0.78, "RPBE": -0.16, "range": "0.88 eV, 128% of their mean size (0.28 eV without RPBE)", "signs": "agree"}, "formation_energy_eV": {"reaction": "3 HF(g) + BH3(g) → BF3* + 3 H2(g)", "rev-vdW-DF2": -4.91, "r²SCAN+rVV10": -5.34, "optB88-vdW": -5.01, "RPBE": -3.95, "range": "1.39 eV, 29% of their mean size (0.43 eV without RPBE)", "signs": "agree"}, "desorption": {"about": "Whole, by detailed balance with an ideal gas, assuming that every collision sticks with no barrier, on 15 sites a nm². It may react sooner. The adsorbate's atoms vibrate harmonically on a rigid slab, with imaginary modes and those under 50 cm⁻¹ raised to that, which understates the entropy of what is loosely bound.", "°C": [200, 300, 400], "rev-vdW-DF2_zero_point_change_on_adsorbing_eV": -0.03, "free_energy_of_adsorption_at_10_Pa_eV": {"rev-vdW-DF2": [0.4, 0.64, 0.87], "r²SCAN+rVV10": [0.12, 0.36, 0.59], "optB88-vdW": [0.39, 0.62, 0.86]}, "log10_rate_constant_per_s": {"rev-vdW-DF2": [8.2, 9.6, 10.4], "r²SCAN+rVV10": [5.3, 7.1, 8.3], "optB88-vdW": [8.1, 9.4, 10.3], "range": [2.9, 2.5, 2.1]}, "unbound_at_this_structure_or_too_weakly_bound_for_a_rate_in": ["RPBE"]}, "in_rev-vdW-DF2": {"bonded": "F to 1 Mo (×2); B to 3 Mo", "bonds_to_the_slab_Å": {"F1–Mo(s)": [2.33], "B2–Mo(s)": [2.42, 2.59, 2.68], "F3–Mo(s)": [2.3]}, "own_bonds_Å": {"F1–B2": 1.43, "B2–F3": 1.44, "B2–F4": 1.39}, "bader_charge_e": -0.82, "bader_charges_e": {"F1": -0.82, "B2": 1.67, "F3": -0.82, "F4": -0.85}, "work_function_eV": {"clean": 4.45, "with_it": 4.76}, "d_band_centre_of_the_bonded_atoms_when_clean_eV": -0.17, "largest_move_of_a_slab_atom_Å": 0.1, "wavenumbers_cm-1": "57 93 108 129 191 216 377 383 572 749 922 1040", "poses_and_their_eV_above_it_on_the_structures_mesh": [["F to 1 Mo (×2); B to 3 Mo", 0.0], ["F to 1 Mo (×3); B to 2 Mo", 0.08]], "structure_Å": "F1 0.00 0.00 2.27; B2 0.34 -1.27 1.70; F3 1.61 -1.68 2.24; F4 -0.65 -2.21 1.91; Mo(s) 0.29 0.46 0.00; Mo(s) -0.69 -1.93 -0.68; Mo(s) 2.33 -1.49 0.07"}, "run_times": ["a search for a fragment's poses with the learned potential PET-MAD (70 atoms): 858 s on 16 vCPUs (Intel Xeon).", "relaxations with a learned potential, and not DFT (70 atoms): 20 s on one shared H100.", "rev-vdW-DF2 relaxation of a slab, 6 runs (66 to 70 atoms): 29 to 227 s each on 16 vCPUs (AMD EPYC, Intel Xeon).", "rev-vdW-DF2 single point on a slab, with a search for lower electronic states, 4 runs (66 to 70 atoms): 16 to 893 s each on 16 vCPUs (AMD EPYC, Intel Xeon).", "r²SCAN+rVV10 single point on a slab, with a search for lower electronic states, 2 runs (66 to 70 atoms): 117 to 155 s each on 16 vCPUs (AMD EPYC).", "optB88-vdW single point on a slab, with a search for lower electronic states, 2 runs (66 to 70 atoms): 36 to 48 s each on 16 vCPUs (AMD EPYC).", "RPBE single point on a slab, with a search for lower electronic states, 2 runs (66 to 70 atoms): 34 to 41 s each on 16 vCPUs (AMD EPYC).", "rev-vdW-DF2 force constants of an adsorbate by finite differences in the DFT code (70 atoms): 588 s on 16 vCPUs (Intel Xeon)."]}